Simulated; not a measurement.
{"molecule": "RhCl(PF3)", "what": "The cross section and rate for the ionisation of chloro(trifluorophosphine)rhodium by electrons, with its polarisability, in the gas", "formula": "ClF3PRh", "ligands": {"PF3": "trifluorophosphine"}, "about": "Each species is calculated as one molecule in vacuum, in its lowest form found. Molecules are chosen to fill series, and some have never been made.", "series": ["The ions of MCl(PF3), in the gas", "The ions of Rh(PF3)X, in the gas", "The ions of RhCl(PF3)ₙ, in the gas"], "method": {"structure": "The lowest form found of the neutral, a triplet, from starts that the learned potential OrbMol-v2 proposed. It was relaxed in ωB97X-D3(BJ), in PySCF.", "cross_section": "The binary-encounter-Bethe (BEB) model of Kim and Rudd (Phys. Rev. A 50, 3954), a formula with no fitted constant, on the binding and kinetic energies of Hartree–Fock orbitals from PySCF 2.15.1. Those are in def2-TZVP. The level with the largest share (95%) of the orbital that ωB97X-D3(BJ)'s ion lacks is moved to ωB97M-V's vertical ionisation energy, as is any that lies above that, and the others keep Hartree–Fock's energies, which are often too deep. The rates depend strongly on those levels, so they're rougher than the peak. It's the total over all the ions that a collision gives, but leaves out excitation followed by autoionisation. Orbitals of like energies are listed together. Atoms beyond Ne have that basis uncontracted, and SBKJC core potentials, after Huo and Kim (Chem. Phys. Lett. 319, 576). Ionisation from those cores is left out.", "on_G₀W₀'s_levels": "The same sum, on ωB97X-D3(BJ)'s orbitals in that basis, with their binding energies from PySCF's G₀W₀ (density-fitted, by analytic continuation), and with no level moved. Each estimates a band of the photoelectron spectrum, without spin–orbit coupling, though beyond about 20 eV a real band often breaks up into satellites. Levels that DFT puts deeper than 40 eV only keep DFT's energies, and are marked so. A level's make-up is Löwdin's, in the free atoms' orbitals. Each spin has levels of its own, which only roughly stand for the ion's multiplets.", "dipole_and_polarisability": "ωB97M-V without its VV10 term, in PySCF, with all electrons in x2c-TZVPPall and diffuse functions. The polarisability is the electronic part alone, from the dipole in small static fields."}, "checks_against_measurements": ["On 1 measured peak cross section of a transition metal's compound, BEB on Hartree–Fock's levels is off by 0.30 Å² (2.0%), but that is too few to judge. BEB on G₀W₀'s levels is off by 9.7%.", "The rates, and the cross sections away from the peak, aren't checked.", "On 23 measured first photoelectron bands of transition metals' compounds (mostly closed shells), G₀W₀ is off by a mean of 0.25 eV (2.6%) and at most 0.7 eV, which passes the limit of 5% that was set beforehand. Their deeper levels aren't checked.", "On 16 measured polarisabilities (of hydrides, halides, three metallocenes and OsO4), ωB97M-V is off by a mean of 0.31 Å³ (3.6%), which passes the limit of 6% that was set beforehand, as do its trends. It had no case like this one, so this counts as unchecked."], "doubts": ["Some of these results are doubtful; see the notes after them."], "vertical_ionisation_energy_eV": {"ωB97M-V": 9.73, "PBE0-D3(BJ)": 9.61, "r²SCAN-D4": 9.54, "B2GP-PLYP-D3(BJ)": 9.77, "CCSD(T)": 9.8}, "Hartree–Fock_orbitals_[binding_eV,kinetic_eV,electrons]": [[10.4, 34.4, 2, "moved to the ionisation energy"], [10.6, 28.8, 2], [11.0, 34.1, 1], [12.0, 27.0, 1], [12.7, 44.6, 1], [12.7, 76.4, 1], [13.2, 58.4, 2], [14.0, 76.2, 1], [14.3, 66.6, 2], [15.1, 77.6, 1], [15.9, 46.0, 1], [17.2, 57.9, 1], [19.3, 90.9, 2], [19.7, 88.4, 4], [20.9, 81.8, 4], [22.2, 67.4, 2], [22.8, 75.3, 4], [26.3, 62.8, 2], [27.4, 15.6, 2], [45.8, 104.6, 4], [47.3, 92.6, 2], [63.6, 65.2, 3], [67.7, 64.9, 3], [101.5, 43.3, 1], [104.8, 43.1, 1], [717.9, 1013.4, 6]], "BEB_cross_section_Å²": {"10 eV": 0.0351, "12 eV": 0.539, "15 eV": 1.82, "20 eV": 4.08, "30 eV": 7.84, "50 eV": 11.5, "70 eV": 12.6, "100 eV": 12.8, "200 eV": 10.9, "500 eV": 6.86, "1000 eV": 4.28}, "its_peak": {"eV": 90, "Å²": 12.9}, "BEB_rate_coefficient_for_Maxwellian_electrons_m³_per_s": {"kT = 2 eV": {"value": 2.9e-16, "with_the_methods'_highest_and_lowest_ionisation_energies": [2.9e-16, 3.1e-16]}, "kT = 3 eV": {"value": 2.4e-15, "with_the_methods'_highest_and_lowest_ionisation_energies": [2.4e-15, 2.5e-15]}, "kT = 5 eV": {"value": 1.5e-14, "with_the_methods'_highest_and_lowest_ionisation_energies": [1.5e-14, 1.6e-14]}, "kT = 10 eV": {"value": 8.1e-14, "with_the_methods'_highest_and_lowest_ionisation_energies": [8e-14, 8.2e-14]}}, "on_G₀W₀'s_levels": {"G₀W₀_levels_[binding_eV,kinetic_eV,electrons,make-up]": [[9.8, 38.1, 2, "72% Cl 3p, 22% Rh 4d"], [10.1, 33.4, 2, "82% Cl 3p"], [10.3, 41.6, 1, "36% Cl 3p, 33% Rh 4d"], [10.7, 75.0, 1, "100% Rh 4d"], [11.4, 31.1, 1, "76% Cl 3p"], [11.7, 54.6, 2, "69% Rh 4d, 26% Cl 3p"], [11.7, 75.4, 1, "100% Rh 4d"], [11.8, 41.5, 1, "45% Cl 3p"], [12.3, 63.2, 2, "82% Rh 4d"], [12.5, 73.0, 1, "94% Rh 4d"], [14.6, 54.5, 1, "36% F 2p"], [15.1, 61.0, 1, "38% Rh 4d, 31% F 2p"], [16.7, 93.1, 2, "100% F 2p"], [17.2, 88.8, 4, "97% F 2p"], [18.3, 82.0, 4, "98% F 2p"], [19.5, 61.7, 2, "70% F 2p"], [20.3, 76.0, 4, "83% F 2p"], [23.3, 15.7, 2, "91% Cl 3s"], [23.4, 63.0, 2, "57% F 2p, 24% P 3s"], [39.2, 105.3, 4, "88% F 2s"], [40.7, 90.0, 2, "75% F 2s"], [57.3, 65.5, 3, "100% Rh 4p", "DFT's"], [59.0, 65.4, 3, "99% Rh 4p", "DFT's"], [91.5, 43.9, 2, "99% Rh 4s", "DFT's"], [675.9, 1012.8, 6, "100% F 1s", "DFT's"]], "BEB_cross_section_Å²": {"10 eV": 0.0262, "12 eV": 0.732, "15 eV": 2.46, "20 eV": 5.23, "30 eV": 9.73, "50 eV": 13.7, "70 eV": 14.9, "100 eV": 15.0, "200 eV": 12.7, "500 eV": 7.87, "1000 eV": 4.89}, "its_peak": {"eV": 86, "Å²": 15.1}, "BEB_rate_coefficient_for_Maxwellian_electrons_m³_per_s": {"kT = 2 eV": 4e-16, "kT = 3 eV": 3.1e-15, "kT = 5 eV": 2e-14, "kT = 10 eV": 1e-13}, "agreement": "Its first level, at 9.78 eV, is within 1% of ωB97M-V's vertical ionisation energy without its spin–orbit shift. Its peak is 18% above that on Hartree–Fock's levels, and its rate at kT = 3 eV is 32% above theirs."}, "in_ωB97M-V": {"dipole_moment_D": 3.95, "mean_polarisability_Å³": 11.2}, "atoms_in_ωB97X-D3(BJ)_Å": "Rh 0.000 0.000 0.000; Cl -0.735 -2.157 0.110; F 0.989 2.711 -1.510; P 0.746 2.071 -0.110; F 2.121 2.402 0.545; F -0.101 3.212 0.529", "notes_on_the_results": {"doubts": ["The singlet of RhCl(PF3) lies too close to its triplet to be sure of its spin."]}, "run_times": ["ωB97X-D3(BJ) relaxations of a neutral species, with its vibrations, and its single points in four functionals and with spin–orbit coupling, and its ions at that structure, its Hartree–Fock orbitals and its dipole in small fields, in PySCF (6 atoms): 926 s on 8 vCPUs (AMD EPYC).", "ωB97X-D3(BJ) single points of a neutral and its cation, with the neutral's Hartree–Fock orbitals and G0W0 levels, in PySCF (6 atoms): 184 s on 4 vCPUs (AMD EPYC)."]}